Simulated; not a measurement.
{"material": "amorphous Y₀.₇Ga₀.₃O₀.₉₁N₀.₃₉ on 4H-SiC", "family": "amorphous insulators on GaN and silicon carbide", "design": {"channel": "4H-SiC", "host": "Y", "guest": "Ga", "share": 0.3, "nitrogen": 0.3}, "what": "one periodic stack of amorphous Y₀.₇Ga₀.₃O₀.₉₁N₀.₃₉ and 4H-SiC(0001), with two interfaces", "formula": "Ga13Y31C120H24N20O48Si120", "method": "Quenched from the melt with the learned potential PET-MAD, and partly relaxed in r²SCAN with the channel's inner planes held. The barriers use this stack's line-up, HSE06 edges for the channel, and dielectric-dependent PBE0 edges for the vibrating glass. The channel is two mirrored halves, whose backs are capped with hydrogen and face each other across a gap.", "check_against_measurements": {"summary": "Barriers for holes were compared with 18 photoemission values from three groups, mostly of simple oxides on GaN. A change of insulator within one group's values was 0.63 eV off, against 1.03 eV for predicting no change, but among the metal oxides alone it was hardly better than predicting no change. Barriers for electrons failed the same check (1.6 eV off, no better than no change), and oxynitrides, the interface's own dipole and the other properties are unchecked.", "properties": {"barrier for holes": {"bar": "missed, with an error in a change of 0.63 eV, where 0.5 was allowed and predicting no change gives 1.03", "least_change_taken_as_resolved": "0.65 eV"}}, "failed": {"barrier for electrons": "an error in a change of 1.63 eV, against a bar of 0.50 and 1.60 for predicting no change"}}, "known_limit": "Against 12 measured cases on GaN and SiC, ten of this method's conduction edges were within about 0.8 eV, as often high as low. MgO's was about 3 eV too low, and that of an oxide of Al and Ti 1.5 eV too high. So a change in the barrier for electrons between insulators was no better than predicting none.", "caveats": ["By our own rule, a cell is partly crystallised if its cations' strongest Bragg peak is over half a perfect crystal's. Glassy ones have 0.15 to 0.4 of it, and some lie between.", "The hybrid's gaps of these glasses can miss those of real films by about 2 eV either way. Silica's is 9.9 eV against a measured 8.9 (Afanas'ev and Stesmans, 2000), and MgO's barriers on GaN are 2.3 eV for holes and 0.1 for electrons, against a measured 1.2 and 2.8 (Supardan and colleagues, 2019)."], "quench_ps": 13.8, "partly_crystallised": false, "strongest_bragg_peak_of_the_cations": 0.247, "barriers_ev": {"electrons": -0.425, "holes": 1.224}, "r2scan_gap_at_one_k_point_ev": 0.014, "largest_force_left_ev_angstrom": 0.038, "structure_from_learned_potential": {"lattice_angstrom": [[9.228, 5.328, 0.0], [-9.228, 5.328, 0.0], [0.0, 0.0, 46.887]], "sites_fractional": [["Si", 0.9992, 0.4964, 0.5867], ["Si", 0.1646, 0.8325, 0.5852], ["Si", 0.9917, 0.9893, 0.5832], ["Si", 0.1657, 0.3374, 0.5822], ["Si", 0.3319, 0.6713, 0.5866], ["Si", 0.3295, 0.1657, 0.5828], ["Si", 0.4952, 0.4991, 0.5848], ["Si", 0.6653, 0.8279, 0.5854], ["Si", 0.499, 0.0019, 0.5836], ["Si", 0.6682, 0.3323, 0.5859], ["Si", 0.8315, 0.6628, 0.5854], ["Si", 0.8332, 0.1583, 0.5886], ["C", 0.1646, 0.6644, 0.5716], ["C", 0.3314, 1.0, 0.5703], ["C", 0.1608, 0.1638, 0.5707], ["C", 0.3336, 0.5044, 0.5705], ["C", 0.4996, 0.8332, 0.5716], ["C", 0.5002, 0.3333, 0.5716], ["C", 0.6647, 0.6624, 0.5712], ["C", 0.8293, 0.9954, 0.5712], ["C", 0.6694, 0.1669, 0.5719], ["C", 0.8327, 0.4977, 0.5719], ["C", 0.9965, 0.8279, 0.5702], ["C", 0.995, 0.3291, 0.5714], ["Si", 0.1662, 0.6658, 0.5316], ["Si", 0.3329, 0.9997, 0.5307], ["Si", 0.1651, 0.1658, 0.5306], ["Si", 0.3337, 0.5018, 0.5308], ["Si", 0.4997, 0.8329, 0.5313], ["Si", 0.5008, 0.3337, 0.5311], ["Si", 0.6664, 0.666, 0.5312], ["Si", 0.8322, 0.9997, 0.5313], ["Si", 0.6682, 0.1673, 0.5316], ["Si", 0.8335, 0.4996, 0.5316], ["Si", 0.9991, 0.8318, 0.5307], ["Si", 0.998, 0.3324, 0.5314], ["C", 0.1667, 0.5, 0.5175], ["C", 0.3333, 0.8333, 0.5175], ["C", 0.1667, 1.0, 0.5175], ["C", 0.3333, 0.3333, 0.5175], ["C", 0.5, 0.6667, 0.5175], ["C", 0.5, 0.1667, 0.5175], ["C", 0.6667, 0.5, 0.5175], ["C", 0.8333, 0.8333, 0.5175], ["C", 0.6667, 1.0, 0.5175], ["C", 0.8333, 0.3333, 0.5175], ["C", 0.0, 0.6667, 0.5175], ["C", 0.0, 0.1667, 0.5175], ["Si", 0.1667, 0.5, 0.4771], ["Si", 0.3333, 0.8333, 0.4771], ["Si", 0.1667, 1.0, 0.4771], ["Si", 0.3333, 0.3333, 0.4771], ["Si", 0.5, 0.6667, 0.4771], ["Si", 0.5, 0.1667, 0.4771], ["Si", 0.6667, 0.5, 0.4771], ["Si", 0.8333, 0.8333, 0.4771], ["Si", 0.6667, 1.0, 0.4771], ["Si", 0.8333, 0.3333, 0.4771], ["Si", 0.0, 0.6667, 0.4771], ["Si", 0.0, 0.1667, 0.4771], ["C", 0.1667, 0.6667, 0.4636], ["C", 0.3333, 0.0, 0.4636], ["C", 0.1667, 0.1667, 0.4636], ["C", 0.3333, 0.5, 0.4636], ["C", 0.5, 0.8333, 0.4636], ["C", 0.5, 0.3333, 0.4636], ["C", 0.6667, 0.6667, 0.4636], ["C", 0.8333, 0.0, 0.4636], ["C", 0.6667, 0.1667, 0.4636], ["C", 0.8333, 0.5, 0.4636], ["C", 0.0, 0.8333, 0.4636], ["C", 0.0, 0.3333, 0.4636], ["Si", 0.1667, 0.6667, 0.4234], ["Si", 0.3333, 0.0, 0.4234], ["Si", 0.1667, 0.1667, 0.4234], ["Si", 0.3333, 0.5, 0.4234], ["Si", 0.5, 0.8333, 0.4234], ["Si", 0.5, 0.3333, 0.4234], ["Si", 0.6667, 0.6667, 0.4234], ["Si", 0.8333, 0.0, 0.4234], ["Si", 0.6667, 0.1667, 0.4234], ["Si", 0.8333, 0.5, 0.4234], ["Si", 0.0, 0.8333, 0.4234], ["Si", 0.0, 0.3333, 0.4234], ["C", 1.0, 0.5, 0.4101], ["C", 0.1667, 0.8333, 0.4101], ["C", 0.0, 0.0, 0.4101], ["C", 0.1667, 0.3333, 0.4101], ["C", 0.3333, 0.6667, 0.4101], ["C", 0.3333, 0.1667, 0.4101], ["C", 0.5, 0.5, 0.4101], ["C", 0.6667, 0.8333, 0.4101], ["C", 0.5, 1.0, 0.4101], ["C", 0.6667, 0.3333, 0.4101], ["C", 0.8333, 0.6667, 0.4101], ["C", 0.8333, 0.1667, 0.4101], ["Si", 1.0, 0.5, 0.3697], ["Si", 0.1667, 0.8333, 0.3697], ["Si", 0.0, 0.0, 0.3697], ["Si", 0.1667, 0.3333, 0.3697], ["Si", 0.3333, 0.6667, 0.3697], ["Si", 0.3333, 0.1667, 0.3697], ["Si", 0.5, 0.5, 0.3697], ["Si", 0.6667, 0.8333, 0.3697], ["Si", 0.5, 1.0, 0.3697], ["Si", 0.6667, 0.3333, 0.3697], ["Si", 0.8333, 0.6667, 0.3697], ["Si", 0.8333, 0.1667, 0.3697], ["C", 0.1667, 0.6667, 0.3562], ["C", 0.3333, 0.0, 0.3562], ["C", 0.1667, 0.1667, 0.3562], ["C", 0.3333, 0.5, 0.3562], ["C", 0.5, 0.8333, 0.3562], ["C", 0.5, 0.3333, 0.3562], ["C", 0.6667, 0.6667, 0.3562], ["C", 0.8333, 0.0, 0.3562], ["C", 0.6667, 0.1667, 0.3562], ["C", 0.8333, 0.5, 0.3562], ["C", 0.0, 0.8333, 0.3562], ["C", 0.0, 0.3333, 0.3562], ["H", 0.1667, 0.6667, 0.3334], ["H", 0.3333, 0.0, 0.3334], ["H", 0.1667, 0.1667, 0.3334], ["H", 0.3333, 0.5, 0.3334], ["H", 0.5, 0.8333, 0.3334], ["H", 0.5, 0.3333, 0.3334], ["H", 0.6667, 0.6667, 0.3334], ["H", 0.8333, 0.0, 0.3334], ["H", 0.6667, 0.1667, 0.3334], ["H", 0.8333, 0.5, 0.3334], ["H", 0.0, 0.8333, 0.3334], ["H", 0.0, 0.3333, 0.3334], ["Si", 0.0051, 0.5057, 0.9997], ["Si", 0.168, 0.8343, 0.0021], ["Si", 0.0059, 0.0032, 0.9979], ["Si", 0.1671, 0.3361, 0.9982], ["Si", 0.3392, 0.6683, 0.9987], ["Si", 0.3397, 0.172, 0.0001], ["Si", 0.5021, 0.5017, 0.999], ["Si", 0.6711, 0.8369, 0.0002], ["Si", 0.4948, 0.9989, 0.0007], ["Si", 0.6701, 0.3412, 0.0024], ["Si", 0.836, 0.6697, 0.9986], ["Si", 0.8351, 0.1728, 0.997], ["C", 0.1722, 0.6686, 0.0137], ["C", 0.3322, 0.003, 0.0149], ["C", 0.1693, 0.1702, 0.0122], ["C", 0.3342, 0.5005, 0.0129], ["C", 0.503, 0.8345, 0.0138], ["C", 0.5022, 0.3374, 0.0144], ["C", 0.6695, 0.669, 0.0129], ["C", 0.8389, 0.0058, 0.0119], ["C", 0.6674, 0.1692, 0.013], ["C", 0.8391, 0.5063, 0.0141], ["C", 0.0001, 0.8362, 0.0133], ["C", 0.0012, 0.3361, 0.0126], ["Si", 0.1679, 0.6665, 0.0536], ["Si", 0.3332, 0.0008, 0.0542], ["Si", 0.1668, 0.1672, 0.0529], ["Si", 0.3332, 0.5, 0.053], ["Si", 0.5003, 0.833, 0.0536], ["Si", 0.4999, 0.3339, 0.054], ["Si", 0.6671, 0.6669, 0.0532], ["Si", 0.8348, 0.0015, 0.0527], ["Si", 0.6673, 0.1669, 0.0532], ["Si", 0.8348, 0.5015, 0.0538], ["Si", 0.9993, 0.834, 0.0534], ["Si", 0.0, 0.3335, 0.0529], ["C", 0.1667, 0.5, 0.067], ["C", 0.3333, 0.8333, 0.067], ["C", 0.1667, 1.0, 0.067], ["C", 0.3333, 0.3333, 0.067], ["C", 0.5, 0.6667, 0.067], ["C", 0.5, 0.1667, 0.067], ["C", 0.6667, 0.5, 0.067], ["C", 0.8333, 0.8333, 0.067], ["C", 0.6667, 1.0, 0.067], ["C", 0.8333, 0.3333, 0.067], ["C", 0.0, 0.6667, 0.067], ["C", 0.0, 0.1667, 0.067], ["Si", 0.1667, 0.5, 0.1074], ["Si", 0.3333, 0.8333, 0.1074], ["Si", 0.1667, 1.0, 0.1074], ["Si", 0.3333, 0.3333, 0.1074], ["Si", 0.5, 0.6667, 0.1074], ["Si", 0.5, 0.1667, 0.1074], ["Si", 0.6667, 0.5, 0.1074], ["Si", 0.8333, 0.8333, 0.1074], ["Si", 0.6667, 1.0, 0.1074], ["Si", 0.8333, 0.3333, 0.1074], ["Si", 0.0, 0.6667, 0.1074], ["Si", 0.0, 0.1667, 0.1074], ["C", 0.1667, 0.6667, 0.1209], ["C", 0.3333, 0.0, 0.1209], ["C", 0.1667, 0.1667, 0.1209], ["C", 0.3333, 0.5, 0.1209], ["C", 0.5, 0.8333, 0.1209], ["C", 0.5, 0.3333, 0.1209], ["C", 0.6667, 0.6667, 0.1209], ["C", 0.8333, 0.0, 0.1209], ["C", 0.6667, 0.1667, 0.1209], ["C", 0.8333, 0.5, 0.1209], ["C", 0.0, 0.8333, 0.1209], ["C", 0.0, 0.3333, 0.1209], ["Si", 0.1667, 0.6667, 0.1611], ["Si", 0.3333, 0.0, 0.1611], ["Si", 0.1667, 0.1667, 0.1611], ["Si", 0.3333, 0.5, 0.1611], ["Si", 0.5, 0.8333, 0.1611], ["Si", 0.5, 0.3333, 0.1611], ["Si", 0.6667, 0.6667, 0.1611], ["Si", 0.8333, 0.0, 0.1611], ["Si", 0.6667, 0.1667, 0.1611], ["Si", 0.8333, 0.5, 0.1611], ["Si", 0.0, 0.8333, 0.1611], ["Si", 0.0, 0.3333, 0.1611], ["C", 1.0, 0.5, 0.1744], ["C", 0.1667, 0.8333, 0.1744], ["C", 0.0, 0.0, 0.1744], ["C", 0.1667, 0.3333, 0.1744], ["C", 0.3333, 0.6667, 0.1744], ["C", 0.3333, 0.1667, 0.1744], ["C", 0.5, 0.5, 0.1744], ["C", 0.6667, 0.8333, 0.1744], ["C", 0.5, 1.0, 0.1744], ["C", 0.6667, 0.3333, 0.1744], ["C", 0.8333, 0.6667, 0.1744], ["C", 0.8333, 0.1667, 0.1744], ["Si", 1.0, 0.5, 0.2148], ["Si", 0.1667, 0.8333, 0.2148], ["Si", 0.0, 0.0, 0.2148], ["Si", 0.1667, 0.3333, 0.2148], ["Si", 0.3333, 0.6667, 0.2148], ["Si", 0.3333, 0.1667, 0.2148], ["Si", 0.5, 0.5, 0.2148], ["Si", 0.6667, 0.8333, 0.2148], ["Si", 0.5, 1.0, 0.2148], ["Si", 0.6667, 0.3333, 0.2148], ["Si", 0.8333, 0.6667, 0.2148], ["Si", 0.8333, 0.1667, 0.2148], ["C", 0.1667, 0.6667, 0.2283], ["C", 0.3333, 0.0, 0.2283], ["C", 0.1667, 0.1667, 0.2283], ["C", 0.3333, 0.5, 0.2283], ["C", 0.5, 0.8333, 0.2283], ["C", 0.5, 0.3333, 0.2283], ["C", 0.6667, 0.6667, 0.2283], ["C", 0.8333, 0.0, 0.2283], ["C", 0.6667, 0.1667, 0.2283], ["C", 0.8333, 0.5, 0.2283], ["C", 0.0, 0.8333, 0.2283], ["C", 0.0, 0.3333, 0.2283], ["H", 0.1667, 0.6667, 0.2511], ["H", 0.3333, 0.0, 0.2511], ["H", 0.1667, 0.1667, 0.2511], ["H", 0.3333, 0.5, 0.2511], ["H", 0.5, 0.8333, 0.2511], ["H", 0.5, 0.3333, 0.2511], ["H", 0.6667, 0.6667, 0.2511], ["H", 0.8333, 0.0, 0.2511], ["H", 0.6667, 0.1667, 0.2511], ["H", 0.8333, 0.5, 0.2511], ["H", 0.0, 0.8333, 0.2511], ["H", 0.0, 0.3333, 0.2511], ["N", 0.8414, 0.4932, 0.7278], ["Y", 0.3125, 0.8972, 0.8285], ["O", 0.9527, 0.2668, 0.7891], ["N", 0.0003, 0.492, 0.6234], ["O", 0.8485, 0.8887, 0.894], ["Y", 0.1252, 0.308, 0.7596], ["O", 0.6831, 0.2161, 0.7523], ["O", 0.1585, 0.8238, 0.9676], ["O", 0.4822, 0.4978, 0.6198], ["Y", 0.8599, 0.3992, 0.7699], ["O", 0.5384, 0.6697, 0.8348], ["N", 0.5149, 0.356, 0.6783], ["Y", 0.9211, 0.721, 0.7213], ["O", 0.448, 0.764, 0.742], ["Ga", 0.4562, 0.4445, 0.7674], ["N", 0.5086, 0.1437, 0.898], ["N", 0.0593, 0.1439, 0.8485], ["Ga", 0.4277, 0.518, 0.8599], ["Ga", 0.002, 0.3497, 0.9409], ["O", 0.3965, 0.1376, 0.726], ["Y", 0.6489, 0.5662, 0.6529], ["O", 0.1801, 0.3505, 0.6166], ["Y", 0.5732, 0.6964, 0.717], ["O", 0.3215, 0.1725, 0.6175], ["Ga", 0.1502, 0.672, 0.638], ["O", 0.9589, 0.2229, 0.9046], ["O", 0.7397, 0.9466, 0.7813], ["Y", 0.8409, 0.9997, 0.9336], ["O", 0.0696, 0.7499, 0.8523], ["Y", 0.1335, 0.1593, 0.6394], ["O", 0.4862, 0.6072, 0.8949], ["N", 0.0105, 0.5166, 0.9624], ["Y", 0.9011, 0.1278, 0.6903], ["O", 0.7786, 0.7604, 0.7506], ["Y", 0.2659, 0.0375, 0.7637], ["N", 0.8317, 0.2897, 0.6819], ["O", 0.7592, 0.5494, 0.805], ["Y", 0.2138, 0.9996, 0.9396], ["O", 0.1621, 0.6873, 0.8042], ["O", 0.3883, 0.8177, 0.8639], ["N", 0.1592, 0.8336, 0.6206], ["Y", 0.4752, 0.1679, 0.6466], ["O", 0.1408, 0.3119, 0.6776], ["Ga", 0.1176, 0.27, 0.8801], ["O", 0.4036, 0.9525, 0.7837], ["Y", 0.6233, 0.1763, 0.9419], ["O", 0.2281, 0.4528, 0.8615], ["Y", 0.2563, 0.1984, 0.8258], ["Y", 0.1722, 0.6351, 0.8785], ["Ga", 0.6582, 0.4241, 0.835], ["O", 0.8656, 0.8507, 0.8257], ["O", 0.4975, 0.4974, 0.965], ["N", 0.8376, 0.1834, 0.9601], ["Y", 0.9899, 0.7361, 0.8097], ["O", 0.8369, 0.6633, 0.9637], ["N", 0.1468, 0.8281, 0.7415], ["Ga", 0.8566, 0.3201, 0.6407], ["O", 0.0162, 0.0006, 0.9623], ["O", 0.2909, 0.2629, 0.7803], ["Y", 0.301, 0.2524, 0.7023], ["O", 0.6629, 0.8163, 0.6197], ["O", 0.3499, 0.1738, 0.9655], ["O", 0.1532, 0.5038, 0.9167], ["N", 0.474, 0.9877, 0.9654], ["N", 0.3468, 0.6701, 0.9613], ["Y", 0.3523, 0.4789, 0.9328], ["Y", 0.6755, 0.7168, 0.7987], ["O", 0.2796, 0.0566, 0.8572], ["Y", 0.5389, 0.8749, 0.6464], ["O", 0.4891, 0.0135, 0.6774], ["O", 0.8234, 0.6588, 0.6203], ["O", 0.3608, 0.4429, 0.7337], ["Y", 0.8712, 0.0854, 0.8198], ["O", 0.7141, 0.0421, 0.8515], ["Ga", 0.1859, 0.6782, 0.9445], ["O", 0.7708, 0.3526, 0.8441], ["Ga", 0.5099, 0.8482, 0.9489], ["O", 0.9839, 0.9716, 0.6181], ["Ga", 0.422, 0.935, 0.8983], ["N", 0.3325, 0.6846, 0.6239], ["O", 0.0878, 0.4823, 0.7463], ["Y", 0.9985, 0.8212, 0.6504], ["N", 0.6009, 0.9454, 0.9136], ["Y", 0.2746, 0.9206, 0.6973], ["O", 0.8014, 0.731, 0.6839], ["O", 0.7182, 0.9532, 0.7184], ["Ga", 0.4039, 0.2185, 0.8809], ["Ga", 0.8383, 0.5074, 0.9474], ["O", 0.6699, 0.3319, 0.6215], ["O", 0.1636, 0.9733, 0.8065], ["Y", 0.5884, 0.9885, 0.7568], ["Y", 0.0163, 0.9244, 0.8645], ["O", 0.2656, 0.2507, 0.9019], ["O", 0.4985, 0.0115, 0.6181], ["N", 0.8374, 0.1492, 0.6254], ["N", 0.024, 0.1158, 0.7325], ["Y", 0.7492, 0.222, 0.8802], ["O", 0.8088, 0.3918, 0.9157], ["N", 0.227, 0.8128, 0.9127], ["O", 0.5027, 0.669, 0.6736], ["N", 0.1046, 0.7001, 0.6781], ["Y", 0.6286, 0.8291, 0.8748], ["Y", 0.3148, 0.5038, 0.6485], ["Y", 0.2405, 0.7058, 0.7615], ["O", 0.6729, 0.8442, 0.9651], ["O", 0.6762, 0.362, 0.9678], ["O", 0.16, 0.3395, 0.963], ["Y", 0.6481, 0.2906, 0.7092], ["Ga", 0.8541, 0.9633, 0.7471], ["N", 0.4759, 0.3687, 0.8504], ["Y", 0.0178, 0.4893, 0.701], ["N", 0.1773, 0.0405, 0.6749]]}, "structure_after_r2scan": {"lattice_angstrom": [[9.228, 5.328, 0.0], [-9.228, 5.328, 0.0], [0.0, 0.0, 46.887]], "sites_fractional": [["Si", 0.9948, 0.4947, 0.5863], ["Si", 0.1649, 0.8335, 0.5864], ["Si", 0.9904, 0.988, 0.5823], ["Si", 0.1681, 0.3401, 0.5821], ["Si", 0.3307, 0.6697, 0.587], ["Si", 0.3246, 0.1656, 0.5835], ["Si", 0.4985, 0.5007, 0.5848], ["Si", 0.6646, 0.8314, 0.5854], ["Si", 0.5014, 0.0005, 0.5835], ["Si", 0.6644, 0.3299, 0.5854], ["Si", 0.8304, 0.6627, 0.5841], ["Si", 0.8377, 0.1615, 0.5857], ["C", 0.1623, 0.6632, 0.5723], ["C", 0.3317, 0.0005, 0.5715], ["C", 0.1586, 0.1642, 0.5706], ["C", 0.3358, 0.5052, 0.5708], ["C", 0.4974, 0.8316, 0.5715], ["C", 0.4971, 0.3318, 0.5719], ["C", 0.6649, 0.665, 0.5712], ["C", 0.8288, 0.9944, 0.5702], ["C", 0.6699, 0.1668, 0.5717], ["C", 0.8293, 0.4955, 0.5715], ["C", 0.9978, 0.8271, 0.5701], ["C", 0.9985, 0.3325, 0.5705], ["Si", 0.1659, 0.6661, 0.5317], ["Si", 0.3328, 0.9998, 0.5311], ["Si", 0.165, 0.1661, 0.5305], ["Si", 0.3345, 0.5022, 0.5308], ["Si", 0.4993, 0.8324, 0.5312], ["Si", 0.5001, 0.3332, 0.5312], ["Si", 0.6664, 0.6666, 0.531], ["Si", 0.832, 0.9992, 0.5305], ["Si", 0.668, 0.1672, 0.5312], ["Si", 0.833, 0.499, 0.5311], ["Si", 0.9998, 0.8319, 0.5305], ["Si", 0.9992, 0.3334, 0.5306], ["C", 0.1667, 0.5, 0.5175], ["C", 0.3333, 0.8333, 0.5175], ["C", 0.1667, 1.0, 0.5175], ["C", 0.3333, 0.3333, 0.5175], ["C", 0.5, 0.6667, 0.5175], ["C", 0.5, 0.1667, 0.5175], ["C", 0.6667, 0.5, 0.5175], ["C", 0.8333, 0.8333, 0.5175], ["C", 0.6667, 1.0, 0.5175], ["C", 0.8333, 0.3333, 0.5175], ["C", 0.0, 0.6667, 0.5175], ["C", 0.0, 0.1667, 0.5175], ["Si", 0.1667, 0.5, 0.4771], ["Si", 0.3333, 0.8333, 0.4771], ["Si", 0.1667, 1.0, 0.4771], ["Si", 0.3333, 0.3333, 0.4771], ["Si", 0.5, 0.6667, 0.4771], ["Si", 0.5, 0.1667, 0.4771], ["Si", 0.6667, 0.5, 0.4771], ["Si", 0.8333, 0.8333, 0.4771], ["Si", 0.6667, 1.0, 0.4771], ["Si", 0.8333, 0.3333, 0.4771], ["Si", 0.0, 0.6667, 0.4771], ["Si", 0.0, 0.1667, 0.4771], ["C", 0.1667, 0.6667, 0.4636], ["C", 0.3333, 0.0, 0.4636], ["C", 0.1667, 0.1667, 0.4636], ["C", 0.3333, 0.5, 0.4636], ["C", 0.5, 0.8333, 0.4636], ["C", 0.5, 0.3333, 0.4636], ["C", 0.6667, 0.6667, 0.4636], ["C", 0.8333, 0.0, 0.4636], ["C", 0.6667, 0.1667, 0.4636], ["C", 0.8333, 0.5, 0.4636], ["C", 0.0, 0.8333, 0.4636], ["C", 0.0, 0.3333, 0.4636], ["Si", 0.1667, 0.6667, 0.4234], ["Si", 0.3333, 0.0, 0.4234], ["Si", 0.1667, 0.1667, 0.4234], ["Si", 0.3333, 0.5, 0.4234], ["Si", 0.5, 0.8333, 0.4234], ["Si", 0.5, 0.3333, 0.4234], ["Si", 0.6667, 0.6667, 0.4234], ["Si", 0.8333, 0.0, 0.4234], ["Si", 0.6667, 0.1667, 0.4234], ["Si", 0.8333, 0.5, 0.4234], ["Si", 0.0, 0.8333, 0.4234], ["Si", 0.0, 0.3333, 0.4234], ["C", 1.0, 0.5, 0.4101], ["C", 0.1667, 0.8333, 0.4101], ["C", 0.0, 0.0, 0.4101], ["C", 0.1667, 0.3333, 0.4101], ["C", 0.3333, 0.6667, 0.4101], ["C", 0.3333, 0.1667, 0.4101], ["C", 0.5, 0.5, 0.4101], ["C", 0.6667, 0.8333, 0.4101], ["C", 0.5, 1.0, 0.4101], ["C", 0.6667, 0.3333, 0.4101], ["C", 0.8333, 0.6667, 0.4101], ["C", 0.8333, 0.1667, 0.4101], ["Si", 1.0, 0.5, 0.3697], ["Si", 0.1667, 0.8333, 0.3697], ["Si", 0.0, 0.0, 0.3697], ["Si", 0.1667, 0.3333, 0.3697], ["Si", 0.3333, 0.6667, 0.3697], ["Si", 0.3333, 0.1667, 0.3697], ["Si", 0.5, 0.5, 0.3697], ["Si", 0.6667, 0.8333, 0.3697], ["Si", 0.5, 1.0, 0.3697], ["Si", 0.6667, 0.3333, 0.3697], ["Si", 0.8333, 0.6667, 0.3697], ["Si", 0.8333, 0.1667, 0.3697], ["C", 0.1667, 0.6667, 0.3562], ["C", 0.3333, 0.0, 0.3562], ["C", 0.1667, 0.1667, 0.3562], ["C", 0.3333, 0.5, 0.3562], ["C", 0.5, 0.8333, 0.3562], ["C", 0.5, 0.3333, 0.3562], ["C", 0.6667, 0.6667, 0.3562], ["C", 0.8333, 0.0, 0.3562], ["C", 0.6667, 0.1667, 0.3562], ["C", 0.8333, 0.5, 0.3562], ["C", 0.0, 0.8333, 0.3562], ["C", 0.0, 0.3333, 0.3562], ["H", 0.1667, 0.6667, 0.3334], ["H", 0.3333, 0.0, 0.3334], ["H", 0.1667, 0.1667, 0.3334], ["H", 0.3333, 0.5, 0.3334], ["H", 0.5, 0.8333, 0.3334], ["H", 0.5, 0.3333, 0.3334], ["H", 0.6667, 0.6667, 0.3334], ["H", 0.8333, 0.0, 0.3334], ["H", 0.6667, 0.1667, 0.3334], ["H", 0.8333, 0.5, 0.3334], ["H", 0.0, 0.8333, 0.3334], ["H", 0.0, 0.3333, 0.3334], ["Si", 0.0046, 0.5043, 0.9998], ["Si", 0.1677, 0.8333, 0.0018], ["Si", 0.0061, 0.0015, 0.998], ["Si", 0.1671, 0.3342, 0.9986], ["Si", 0.3388, 0.6673, 0.999], ["Si", 0.34, 0.1704, 0.9999], ["Si", 0.5024, 0.5009, 0.9993], ["Si", 0.6714, 0.8353, 0.0005], ["Si", 0.4958, 0.9975, 0.0006], ["Si", 0.6698, 0.34, 0.0023], ["Si", 0.8356, 0.6677, 0.9985], ["Si", 0.8353, 0.1705, 0.9969], ["C", 0.1713, 0.6675, 0.0137], ["C", 0.3317, 0.0011, 0.0147], ["C", 0.1693, 0.1683, 0.0123], ["C", 0.3336, 0.4989, 0.013], ["C", 0.5029, 0.8326, 0.0139], ["C", 0.5017, 0.3356, 0.0144], ["C", 0.6693, 0.6673, 0.013], ["C", 0.8385, 0.0037, 0.012], ["C", 0.667, 0.1677, 0.0129], ["C", 0.8381, 0.5042, 0.0141], ["C", 0.9995, 0.834, 0.0132], ["C", 0.0006, 0.3342, 0.0126], ["Si", 0.168, 0.6666, 0.0536], ["Si", 0.3335, 0.0007, 0.0541], ["Si", 0.1672, 0.1671, 0.053], ["Si", 0.3333, 0.5, 0.0532], ["Si", 0.5004, 0.833, 0.0537], ["Si", 0.5, 0.3339, 0.0539], ["Si", 0.6675, 0.6669, 0.0532], ["Si", 0.835, 0.0015, 0.0528], ["Si", 0.6674, 0.1669, 0.0533], ["Si", 0.8348, 0.5015, 0.0538], ["Si", 0.9994, 0.8337, 0.0534], ["Si", 0.0001, 0.3335, 0.053], ["C", 0.1667, 0.5, 0.067], ["C", 0.3333, 0.8333, 0.067], ["C", 0.1667, 1.0, 0.067], ["C", 0.3333, 0.3333, 0.067], ["C", 0.5, 0.6667, 0.067], ["C", 0.5, 0.1667, 0.067], ["C", 0.6667, 0.5, 0.067], ["C", 0.8333, 0.8333, 0.067], ["C", 0.6667, 1.0, 0.067], ["C", 0.8333, 0.3333, 0.067], ["C", 0.0, 0.6667, 0.067], ["C", 0.0, 0.1667, 0.067], ["Si", 0.1667, 0.5, 0.1074], ["Si", 0.3333, 0.8333, 0.1074], ["Si", 0.1667, 1.0, 0.1074], ["Si", 0.3333, 0.3333, 0.1074], ["Si", 0.5, 0.6667, 0.1074], ["Si", 0.5, 0.1667, 0.1074], ["Si", 0.6667, 0.5, 0.1074], ["Si", 0.8333, 0.8333, 0.1074], ["Si", 0.6667, 1.0, 0.1074], ["Si", 0.8333, 0.3333, 0.1074], ["Si", 0.0, 0.6667, 0.1074], ["Si", 0.0, 0.1667, 0.1074], ["C", 0.1667, 0.6667, 0.1209], ["C", 0.3333, 0.0, 0.1209], ["C", 0.1667, 0.1667, 0.1209], ["C", 0.3333, 0.5, 0.1209], ["C", 0.5, 0.8333, 0.1209], ["C", 0.5, 0.3333, 0.1209], ["C", 0.6667, 0.6667, 0.1209], ["C", 0.8333, 0.0, 0.1209], ["C", 0.6667, 0.1667, 0.1209], ["C", 0.8333, 0.5, 0.1209], ["C", 0.0, 0.8333, 0.1209], ["C", 0.0, 0.3333, 0.1209], ["Si", 0.1667, 0.6667, 0.1611], ["Si", 0.3333, 0.0, 0.1611], ["Si", 0.1667, 0.1667, 0.1611], ["Si", 0.3333, 0.5, 0.1611], ["Si", 0.5, 0.8333, 0.1611], ["Si", 0.5, 0.3333, 0.1611], ["Si", 0.6667, 0.6667, 0.1611], ["Si", 0.8333, 0.0, 0.1611], ["Si", 0.6667, 0.1667, 0.1611], ["Si", 0.8333, 0.5, 0.1611], ["Si", 0.0, 0.8333, 0.1611], ["Si", 0.0, 0.3333, 0.1611], ["C", 1.0, 0.5, 0.1744], ["C", 0.1667, 0.8333, 0.1744], ["C", 0.0, 0.0, 0.1744], ["C", 0.1667, 0.3333, 0.1744], ["C", 0.3333, 0.6667, 0.1744], ["C", 0.3333, 0.1667, 0.1744], ["C", 0.5, 0.5, 0.1744], ["C", 0.6667, 0.8333, 0.1744], ["C", 0.5, 1.0, 0.1744], ["C", 0.6667, 0.3333, 0.1744], ["C", 0.8333, 0.6667, 0.1744], ["C", 0.8333, 0.1667, 0.1744], ["Si", 1.0, 0.5, 0.2148], ["Si", 0.1667, 0.8333, 0.2148], ["Si", 0.0, 0.0, 0.2148], ["Si", 0.1667, 0.3333, 0.2148], ["Si", 0.3333, 0.6667, 0.2148], ["Si", 0.3333, 0.1667, 0.2148], ["Si", 0.5, 0.5, 0.2148], ["Si", 0.6667, 0.8333, 0.2148], ["Si", 0.5, 1.0, 0.2148], ["Si", 0.6667, 0.3333, 0.2148], ["Si", 0.8333, 0.6667, 0.2148], ["Si", 0.8333, 0.1667, 0.2148], ["C", 0.1667, 0.6667, 0.2283], ["C", 0.3333, 0.0, 0.2283], ["C", 0.1667, 0.1667, 0.2283], ["C", 0.3333, 0.5, 0.2283], ["C", 0.5, 0.8333, 0.2283], ["C", 0.5, 0.3333, 0.2283], ["C", 0.6667, 0.6667, 0.2283], ["C", 0.8333, 0.0, 0.2283], ["C", 0.6667, 0.1667, 0.2283], ["C", 0.8333, 0.5, 0.2283], ["C", 0.0, 0.8333, 0.2283], ["C", 0.0, 0.3333, 0.2283], ["H", 0.1667, 0.6667, 0.2511], ["H", 0.3333, 0.0, 0.2511], ["H", 0.1667, 0.1667, 0.2511], ["H", 0.3333, 0.5, 0.2511], ["H", 0.5, 0.8333, 0.2511], ["H", 0.5, 0.3333, 0.2511], ["H", 0.6667, 0.6667, 0.2511], ["H", 0.8333, 0.0, 0.2511], ["H", 0.6667, 0.1667, 0.2511], ["H", 0.8333, 0.5, 0.2511], ["H", 0.0, 0.8333, 0.2511], ["H", 0.0, 0.3333, 0.2511], ["N", 0.8287, 0.4567, 0.7253], ["Y", 0.3034, 0.8662, 0.8271], ["O", 0.9411, 0.2434, 0.7896], ["N", 0.9875, 0.4839, 0.6234], ["O", 0.8509, 0.8744, 0.8947], ["Y", 0.1236, 0.2928, 0.763], ["O", 0.6712, 0.1832, 0.7505], ["O", 0.1606, 0.8246, 0.9673], ["O", 0.496, 0.5015, 0.6203], ["Y", 0.8488, 0.37, 0.7677], ["O", 0.5311, 0.6451, 0.8356], ["N", 0.5, 0.3231, 0.677], ["Y", 0.9091, 0.6842, 0.7191], ["O", 0.449, 0.736, 0.7447], ["Ga", 0.4587, 0.4183, 0.767], ["N", 0.5083, 0.1258, 0.8981], ["N", 0.0591, 0.1199, 0.8478], ["Ga", 0.4209, 0.4947, 0.8609], ["Ga", 0.9987, 0.3444, 0.9416], ["O", 0.3734, 0.1146, 0.7243], ["Y", 0.6589, 0.5128, 0.6503], ["O", 0.1845, 0.3579, 0.6166], ["Y", 0.57, 0.6718, 0.7167], ["O", 0.3028, 0.1677, 0.6184], ["Ga", 0.1435, 0.6629, 0.6391], ["O", 0.9545, 0.2059, 0.9043], ["O", 0.7358, 0.9184, 0.7832], ["Y", 0.8408, 0.9903, 0.9338], ["O", 0.0681, 0.7265, 0.8518], ["Y", 0.1014, 0.1581, 0.6383], ["O", 0.4842, 0.5867, 0.8955], ["N", 0.0087, 0.5133, 0.9625], ["Y", 0.9272, 0.0934, 0.6964], ["O", 0.7857, 0.7327, 0.7525], ["Y", 0.2505, 0.0119, 0.7627], ["N", 0.8268, 0.2511, 0.6811], ["O", 0.7504, 0.5237, 0.8065], ["Y", 0.2114, 0.0008, 0.9384], ["O", 0.1496, 0.6599, 0.8015], ["O", 0.3836, 0.7957, 0.8636], ["N", 0.1603, 0.8323, 0.6226], ["Y", 0.4573, 0.1453, 0.6437], ["O", 0.1453, 0.3194, 0.6791], ["Ga", 0.1091, 0.2396, 0.8803], ["O", 0.3935, 0.9269, 0.7822], ["Y", 0.6215, 0.1732, 0.942], ["O", 0.2222, 0.4272, 0.8639], ["Y", 0.2559, 0.1709, 0.8257], ["Y", 0.1684, 0.6171, 0.8793], ["Ga", 0.6504, 0.3997, 0.8365], ["O", 0.858, 0.8225, 0.8279], ["O", 0.4974, 0.4961, 0.9653], ["N", 0.836, 0.1775, 0.96], ["Y", 0.9797, 0.7091, 0.8102], ["O", 0.8358, 0.6593, 0.9635], ["N", 0.1391, 0.8054, 0.739], ["Ga", 0.8623, 0.3031, 0.6419], ["O", 0.0164, 0.9984, 0.9625], ["O", 0.2925, 0.2442, 0.7809], ["Y", 0.2976, 0.2458, 0.7021], ["O", 0.6622, 0.8307, 0.6199], ["O", 0.3501, 0.1686, 0.9653], ["O", 0.149, 0.4925, 0.9174], ["N", 0.4761, 0.9834, 0.9653], ["N", 0.3446, 0.6679, 0.9614], ["Y", 0.3498, 0.4812, 0.9346], ["Y", 0.67, 0.6896, 0.8001], ["O", 0.2856, 0.0301, 0.8551], ["Y", 0.5264, 0.861, 0.6487], ["O", 0.4633, 0.9994, 0.6773], ["O", 0.8219, 0.6529, 0.6189], ["O", 0.366, 0.4263, 0.7337], ["Y", 0.8673, 0.0615, 0.8207], ["O", 0.7133, 0.021, 0.8522], ["Ga", 0.1824, 0.6769, 0.9451], ["O", 0.759, 0.3228, 0.8445], ["Ga", 0.5104, 0.8434, 0.9489], ["O", 0.9786, 0.963, 0.6168], ["Ga", 0.4192, 0.9174, 0.8976], ["N", 0.327, 0.6765, 0.6246], ["O", 0.0788, 0.4545, 0.7451], ["Y", 0.9773, 0.8127, 0.6495], ["N", 0.599, 0.9283, 0.913], ["Y", 0.2446, 0.9073, 0.6958], ["O", 0.7749, 0.6874, 0.683], ["O", 0.7263, 0.926, 0.7206], ["Ga", 0.3973, 0.1895, 0.8804], ["Ga", 0.8369, 0.5025, 0.9472], ["O", 0.6581, 0.3255, 0.6214], ["O", 0.1528, 0.9451, 0.8056], ["Y", 0.5852, 0.9587, 0.7582], ["Y", 0.0184, 0.903, 0.8658], ["O", 0.2366, 0.1845, 0.9011], ["O", 0.5105, 0.0078, 0.6182], ["N", 0.872, 0.1604, 0.6214], ["N", 0.0271, 0.092, 0.7389], ["Y", 0.7473, 0.2002, 0.8811], ["O", 0.81, 0.3836, 0.9157], ["N", 0.2231, 0.8026, 0.912], ["O", 0.4782, 0.6716, 0.6773], ["N", 0.0801, 0.6776, 0.6781], ["Y", 0.6298, 0.8083, 0.8754], ["Y", 0.3291, 0.5003, 0.649], ["Y", 0.2337, 0.6852, 0.7595], ["O", 0.6724, 0.8408, 0.9655], ["O", 0.6754, 0.3584, 0.9676], ["O", 0.159, 0.3357, 0.9634], ["Y", 0.6343, 0.2477, 0.7072], ["Ga", 0.8536, 0.9315, 0.7506], ["N", 0.4673, 0.3446, 0.8514], ["Y", 0.0126, 0.4577, 0.6992], ["N", 0.1062, 0.0233, 0.678]]}, "definitions": "The barrier for holes is the channel's valence edge less the insulator's, and that for electrons is the insulator's conduction edge less the channel's. By our own rule, the glass's valence edge passes over one filled level for every 20 anions, which in oxides usually puts it 0.2 to 0.7 eV under the highest, and with nitrogen can put it further. Its conduction edge passes over up to as many empty levels that are spread over fewer than ten atoms.", "run_times": ["r²SCAN and HSE06 on the channel's crystal (8 atoms): 8 s on 16 vCPUs (Intel Xeon).", "melt, quench and vibrations of the glass with PET-MAD, 6 runs (106 atoms): 894 to 1,851 s each on 4 vCPUs (AMD EPYC, Intel Xeon).", "r²SCAN relaxation of the glass in the DFT code, 6 runs (106 atoms): 203 to 1,067 s each on 16 vCPUs (Intel Xeon).", "levels of the glass in the DFT code, once with HSE06 and twice with dielectric-dependent PBE0, 6 runs (106 atoms): 398 to 721 s each on 16 vCPUs (Intel Xeon).", "melt and quench of the insulator on the channel with PET-MAD, 10 runs (280 atoms): 864 to 1,593 s each on 16 vCPUs (AMD EPYC, Intel Xeon).", "r²SCAN relaxation of the stack in the DFT code, 10 runs (376 atoms): 306 to 758 s each on 16 vCPUs (Intel Xeon)."]}